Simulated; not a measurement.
{"formula": "MgNi5Sb", "space_group": "P4/mmm", "property": "relaxed structure and formation energy", "method": {"name": "r²SCAN", "program": "dft", "known_error": "On magnetic metals in our tests, it missed measured formation enthalpies by 0.08 eV per atom and volumes by 2% on average. Its competing phases and elements may have used any of our builds. Put on one zero, their energies agreed within 0.13 meV per atom in nine of ten, but about one magnetic run in fifty ended in another state."}, "notes": ["A learned potential took the relaxation's first steps, and DFT finished it. No distortion of lower symmetry was looked for, except any that an order of spins or orbitals brings, so the crystal may be unstable against one.", "The values with spin–orbit coupling rest on a further run, with no atom moved and the spins started along c. All the others leave it out.", "The hull is built from a list of measured and predicted phases of these elements, in the same method. Most of those were relaxed by a learned potential and then loosely by DFT, which in a few left the potential's cell as it was.", "In our tests the cohesive energies of 22 transition metals missed by 0.4 eV per atom on average, and a compound carries its elements' errors in proportion.", "The states at the Fermi level are averaged over about 0.1 eV.", "A label such as Ni1 counts that element's sites, in the structure's order.", "The formation energy is relative to hcp Mg, ferromagnetic fcc Ni and rhombohedral Sb.", "Our list of phases has no other structure of this formula, so none was compared."], "caution": "Some of these results are doubtful; see the notes after them.", "structure": {"cell": {"a": 3.622, "c": 7.115}, "sites": [["Mg", "1a", 0, 0, 0], ["Ni", "1c", 0.5, 0.5, 0], ["Ni", "4i", 0, 0.5, 0.2509], ["Sb", "1d", 0.5, 0.5, 0.5]], "relaxed_in": "r²SCAN", "before_relaxation": {"source": "a calculated one from the Open Quantum Materials Database", "space_group": "P4/mmm", "cell": {"a": 3.641, "c": 7.197}, "sites": [["Mg", "1a", 0, 0, 0], ["Ni", "1c", 0.5, 0.5, 0], ["Ni", "4i", 0, 0.5, 0.2523], ["Sb", "1d", 0.5, 0.5, 0.5]]}}, "values": {"formation_energy_eV_per_atom": -0.025, "energy_above_hull_meV_per_atom": 163, "cohesive_energy_eV_per_atom": 3.96, "band_gap_eV": 0.0, "states_at_fermi_level_per_eV_per_atom": 0.62, "unenhanced_sommerfeld_coefficient_mJ_per_K2_per_mol_of_atoms": 1.47, "density_g_per_cm3": 7.82, "volume_Å3_per_atom": 13.33, "magnetic_order": "antiferromagnetic", "kind_of_order_is_decided_in_this_method": false, "net_moment_μB_per_formula_unit": 0.0, "formation_energy_with_spin_orbit_eV_per_atom": -0.024, "band_gap_with_spin_orbit_eV": 0.0, "states_at_fermi_level_with_spin_orbit_per_eV_per_atom": 0.62, "dimensions_of_bonding": 3, "is_polar": false, "nearest_neighbours_Å": {"Ni–Sb": 2.53, "Mg–Ni": 2.54, "Ni–Ni": 2.54}, "neighbours": {"Mg": "12 Ni (8 at 2.54 and 4 at 2.56 Å) [cuboctahedron]", "Ni1": "8 Ni at 2.54 Å and 4 Mg at 2.56 Å [cuboctahedron]", "Ni2": "2 Sb at 2.53 Å, 2 Mg at 2.54 Å and 6 Ni (2 at 2.54 and 4 at 2.56 Å)", "Sb": "8 Ni at 2.53 Å [distorted cube]"}, "shortest_distances_of_other_pairs_Å": {"Mg–Mg": 3.62, "Sb–Sb": 3.62}, "lowest_mixture_of_other_formulas": [{"formula": "Ni", "share_of_atoms": 0.571}, {"formula": "MgNiSb", "space_group": "F-43m", "share_of_atoms": 0.429, "formation_energy_eV_per_atom": -0.439, "structure_is_from": "the Materials Project"}], "energy_above_that_mixture_meV_per_atom": 163}, "notes_on_the_results": {"notes": ["The magnetic order is undecided, since the lowest states are too close to rank with confidence. DFT often gives a metal weak moments that the real one lacks, so this one's may not be real."]}, "run_times": {"relaxation_and_ground_state": ["The learned potential PET-OMat, first guess at the structure, which DFT may not use (7 atoms): 8 s on 4 vCPUs (Intel Xeon).", "r²SCAN single point, 13 runs: from 8 s (7 atoms, 486 k-points, light settings) to 44 s (7 atoms, 486 k-points, spin-polarised, light settings) on 4 vCPUs (Intel Xeon), summing to 4.8 min.", "r²SCAN single point, 5 runs (14 atoms, spin-polarised): from 10 s to 36 s (both of those: 243 k-points, light settings) on 16 vCPUs, summing to 97 s.", "r²SCAN relaxation, 2 runs (spin-polarised): 15 s (14 atoms, 484 k-points, 4 steps) and 18 s (7 atoms, 384 k-points, 6 steps) on 16 vCPUs.", "r²SCAN single point with band energies (14 atoms, 484 k-points, bands at 141 k-points, spin-polarised): 24 s on 16 vCPUs (AMD EPYC).", "r²SCAN single point with density of states (14 atoms, 98 k-points, 784-point k-mesh for the density of states, spin-polarised): 13 s on 16 vCPUs (AMD EPYC).", "r²SCAN+SOC single point with density of states (14 atoms, 98 k-points, 784-point k-mesh for the density of states): 45 s on 16 vCPUs (AMD EPYC).", "Together these used 76 vCPU-minutes."]}}